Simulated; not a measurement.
{"formula": "NiSO4·H2O", "space_group": "C2/c", "property": "relaxed structure and ground state", "method": {"name": "MS2", "program": "VASP 6.6.1", "in_general": "The crystal is relaxed with density functional theory in VASP, a plane-wave PAW code, using MS2, a meta-GGA functional, with spin. DFT starts from a learned potential's guess (PET-MAD or PET-OMat) where that lies near the starting structure, and from the starting structure too where the guess goes far. A few collinear magnetic orders are tried wherever a moment survives, and the relaxation keeps the starting symmetry unless such an order lowers it. All this is at 0 K, for perfectly ordered crystals, without zero-point energy, spin–orbit coupling, a Hubbard U or long-range dispersion forces. VASP gives the energies, forces and stresses, and our own optimiser moves the atoms and the cell, with the stress corrected for the finite cutoff. In our tests, runs on one structure settled in states up to 0.17 eV per atom apart, and volumes were up to 8% too small."}, "values": {"volume_Å3_per_atom": 9.55, "density_g_per_cm3": 3.34, "formation_energy_eV_per_atom": -1.239, "band_gap_eV": 3.3, "least_direct_gap_eV": 3.32, "magnetic_order": "antiferromagnetic", "net_spin_moment_μB_per_formula_unit": 0.0, "largest_atomic_spin_moment_μB": 1.68}, "structure": {"cell": {"a": 6.784, "b": 7.673, "c": 7.391, "beta": 116.71}, "sites": [["Ni", "4c", 0.25, 0.25, 0], ["H", "8f", 0.086, 0.0463, 0.7036], ["S", "4e", 0, 0.4113, 0.25], ["O", "4e", 0, 0.8778, 0.25], ["O", "8f", 0.0165, 0.3019, 0.0942], ["O", "8f", 0.2004, 0.4761, 0.8424]], "relaxed_in": "MS2", "starting_structure": "a measured one from the Crystallography Open Database", "before_relaxation": {"space_group": "C2/c", "cell": {"a": 6.804, "b": 7.618, "c": 7.399, "beta": 117.01}, "sites": [["Ni", "4c", 0.25, 0.25, 0], ["H", "8f", 0.065, 0.055, 0.706], ["S", "4e", 0, 0.4076, 0.25], ["O", "4e", 0, 0.8806, 0.25], ["O", "8f", 0.0178, 0.2977, 0.0953], ["O", "8f", 0.1995, 0.4789, 0.8445]]}}, "measured": ["Measured at 113 K: a = 6.804 Å, b = 7.618 Å, c = 7.399 Å and β = 117.01° (Talla et al., American Mineralogist 105, 1472, 2020; COD 9017870). The relaxed volume is 0.6% larger. In the measured cell, the relaxed fractional coordinates put every atom but H within 0.04 Å of its measured place, and every H within 0.17 Å. A measured place of H is often rough, above all where it was found with X-rays, which hardly see H and put it too near the atom that it is bonded to."], "notes_on_the_results": {"notes": ["Relaxed NiSO₄·H₂O: space group C2/c, 18 atoms in the primitive cell, 9.55 Å³ per atom, 3.34 g/cm³", "Neighbours: Ni has 6 O (2 at 2.03, 2 at 2.04 and 2 at 2.11 Å) [NiO₆ octahedron, angles 86 to 94°]. H has 1 O at 0.99 Å, and faces 1 O at 1.72 Å (O–H···O 159°). S has 4 O (2 at 1.47 and 2 at 1.49 Å). O1 has 2 H at 0.99 Å (108° apart) and 2 Ni at 2.11 Å (Ni–O–Ni 124°). O2 has 1 S at 1.47 Å and 1 Ni at 2.04 Å (S–O–Ni 136°). O3 has 1 S at 1.49 Å and 1 Ni at 2.03 Å (S–O–Ni 130°). The shortest Ni–Ni distance is 3.73 Å.", "DFT ends in this structure both from the starting structure and from a learned potential's guess.", "Formation energy: −1.239 eV per atom, from ferromagnetic fcc Ni (space group Fm-3m), H₂ molecules, orthorhombic S₈ (space group Fddd) and O₂ molecules.", "Magnetism: antiferromagnetic, with no net moment. Spins are opposed in all of the Ni–Ni pairs at 3.73 Å and in none at 5.12 Å. The spins form alternating (001) layers, 3.3 Å apart. The moments within atomic spheres, whose radii are about 0.4 of each atom's shortest bond and so grow with it, are Ni ±1.68, O3 ±0.03 μB.", "This is the lowest state found from ten collinear starts. On the structure relaxed from parallel spins, rougher runs with fewer k-points give the states these energies in meV per Ni, by the share of Ni–Ni pairs that are opposed: this order (all at 3.73 Å and none at 5.12 Å), −4.6; half at 3.73 Å and none at 5.12 Å, −3.5; half at 3.73 Å and half at 5.12 Å, −2.8; all at 3.73 Å and all at 5.12 Å, −1.7; parallel, 0. With the full k-points, and relaxed only where that promised a gain, this state lies 4.5 meV per Ni below parallel spins. Relaxing this order promised next to no gain, so its structure is the one to which the parallel start relaxed. The list leaves out further states, from −1.3 up.", "Band gap (MS2): 3.30 eV, indirect. The least direct gap is 3.32 eV, at the zone-boundary point k = (0.5, 0.5, −0.5). Here k is in the reciprocal axes of the conventional cell."]}, "run_times": {"this_calculation": ["VASP, MS2 single point, 9 runs (18 atoms, light settings): from 2.1 min (32 k-points) to 7.5 min (42 k-points, spin-polarised) on 4 vCPUs (Intel Xeon), summing to 54 min.", "VASP, MS2 single point, 9 runs (spin-polarised): from 5.6 min (36 atoms, 21 k-points, light settings) to 11 min (18 atoms, 128 k-points) on 16 vCPUs, summing to 74 min.", "The learned potential PET-OMat, finite-difference Hessian to precondition DFT's relaxation, 2 runs (18 atoms): 12 to 15 s each on 4 vCPUs (AMD EPYC).", "VASP, MS2 relaxation, 2 runs (18 atoms, spin-polarised): 12 min (32 k-points, 4 steps) and 19 min (3×3×3 k-mesh, 7 steps) on 16 vCPUs (AMD EPYC).", "VASP, MS2 single point with band energies (18 atoms, 128 k-points, bands at 232 k-points, spin-polarised): 37 min on 16 vCPUs (AMD EPYC).", "Together these used 42 vCPU-hours."]}}